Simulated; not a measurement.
{"formula": "Tl4Y3NpS8", "space_group": "R-3m", "property": "magnetic ordering temperature, exchange couplings and magnons", "method": {"name": "r²SCAN+rVV10 fit to collinear orders' energies, with a classical Monte Carlo", "program": "The DFT code and UppASD 6.0.2", "known_error": "Our tests had too few crystals with such spins to give its error."}, "notes": ["These values belong to the calculated collinear order, which may well not be the real one, and another order would have others.", "The couplings are from the energies of collinear orders, with the relaxed crystal held. 6 runs were made, in cells of up to 32 atoms. The k-meshes have 12 to 16 points.", "The Curie–Weiss temperature is much rougher than an ordering temperature, and can have the wrong sign where couplings compete.", "With the same couplings, quantum spins S would have mean-field and Curie–Weiss temperatures (S + 1)/S times as large as these classical ones.", "The remaining notes are on the crystal's structure and ground state.", "A partly filled 5f shell has several states in r²SCAN, and a calculation can end in one that is up to 0.1 eV per atom above the lowest, with another gap and another ranking of the magnetic orders.", "The ground state's moments on neptunium are the spins alone, without the orbital moments that spin–orbit coupling brings. The real moments on neptunium, and their order, may be quite different, or they may vanish.", "r²SCAN puts the filled 5f levels of neptunium too high and the empty ones too low, so the real gap may be much wider than r²SCAN's.", "With spin–orbit coupling a gap in r²SCAN+rVV10 is usually too narrow, so it needn't be nearer the real one than the gap without.", "r²SCAN+rVV10 can choose the wrong magnetic order, or give one to a crystal that really has none."], "caution": "Some of these results are doubtful; see the notes after them.", "values": {"neel_temperature_K": null}, "structure": {"cell": {"a": 8.053, "c": 22.311}, "sites": [["Tl", "3a", 0, 0, 0], ["Tl", "9e", 0.5, 0, 0], ["Y", "9d", 0.5, 0, 0.5], ["Np", "3b", 0, 0, 0.5], ["S", "6c", 0, 0, 0.2332], ["S", "18h", 0.164, 0.836, 0.0996]], "relaxed_in": "r²SCAN+rVV10", "starting_structure": "a calculated one from the Alexandria database"}, "ground_state": {"method": "r²SCAN+rVV10", "program": "dft", "energy_above_hull_meV_per_atom": 4, "magnetic_order": "antiferromagnetic"}, "notes_on_the_results": {"notes": ["The fit is too poor for any of the figures below to be given as a value. Such a misfit comes from couplings of more than two spins, from orbitals that are filled differently in different orders, or from longer couplings than could be fitted.", "They are fitted to E = −Σ J e·e over pairs of unit vectors, so a positive J favours parallel spins. There are 2 couplings, out to 8.8 Å, which take in those of longer bonds. Of the couplings, 1 is too small to tell from none, and taken as none. The fit misses the energies by 0.35 meV per spin, where those energies span 2.6 meV per spin. The spins are Np 4.0 μB, by the orders' net moments. Spin–orbit coupling is left out, and the functional describes the f moments of Np badly, so what follows may be far from the truth.", "The chief couplings in meV, each with the first atom's number of such neighbours and how their spins lie: Np–Np −0.56 (6 at 8.05 Å, 67% opposed).", "All of one atom's couplings add up to: Np +1.11 meV. In such a sum each counts as positive where it favours this order. In the model, parallel spins lie 2.2 meV per spin above this order, with the structure held.", "Cooled in UppASD, the model ends in a spiral or canted state, 0.28 meV per spin below this order. That gain is 33.3% of the cooled state's energy. In that state the Np–Np pairs at 8.05 Å that are parallel in this order have a mean cosine of −0.50, and the Np–Np pairs at 8.05 Å that are opposed in this order have a mean cosine of −0.50. The gain is under twice what the fit misses its own energies by, so it doesn't show which state is really lower.", "In a classical Monte Carlo (UppASD) the cooled state orders at 2.0 K, against 6.5 K in mean field. That state isn't the collinear order that was calculated. In one direction its order has next to no stiffness, since its layers or chains are hardly coupled or since couplings cancel, and a lone layer or chain of such spins never quite orders. So the Monte Carlo's figure is only an estimate: the temperature at which the order spreads across the finite sample that was simulated, or across one of its layers. Whether and where the real crystal orders would depend on its anisotropy and on quantum fluctuations, which are left out. The Curie–Weiss temperature is −13 K for these classical spins.", "The remaining notes are on the crystal's structure and ground state.", "The ground state's band edges weren't searched for again with spin–orbit coupling, so its gap with that may be too wide."]}, "run_times": {"this_property": ["r²SCAN+rVV10 single point, 6 runs (32 atoms, spin-polarised): from 55 s (16 k-points) to 2.0 min (12 k-points) on 16 vCPUs, summing to 8.4 min.", "UppASD, classical Heisenberg Monte Carlo temperature scan with the model's ground state (2 spins and 6 couplings per cell, supercells of some thousands of spins): 64 s on 16 vCPUs (AMD EPYC).", "Together these used 2.5 vCPU-hours."]}}